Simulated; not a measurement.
{"formula": "CsTlCeCl6", "space_group": "P-31c", "property": "effective masses", "method": {"name": "r²SCAN+rVV10 without spin–orbit coupling or phonons, as the bare bands' conductivity masses, averaged over each edge's carriers at 300 K", "program": "The DFT code and BoltzTraP2 26.3.1"}, "notes": ["A carrier's mass is the harmonic mean over directions.", "The distance to the next band is the least at one k-point, among the states within 0.1 eV of the edge.", "A density-of-states mass gives the effective density of states at 300 K, and can lie under the conductivity mass where a band isn't parabolic.", "Spin–orbit coupling on its heavy atoms can change the masses markedly.", "Values are capped at 50 mₑ. A heavier mass is only rough, and the interpolation's noise can make it far too light.", "Coordinates of k are in the reciprocal axes of the conventional cell.", "The remaining notes are on the crystal's structure and ground state.", "Without spin–orbit coupling, the gap in r²SCAN+rVV10 of a halide of Tl or Pb is typically about 10% too narrow."], "caution": "Some of these results are doubtful; see the notes after them.", "structure": {"cell": {"a": 7.885, "c": 12.471}, "sites": [["Cs", "2b", 0, 0, 0], ["Tl", "2c", "1/3", "2/3", 0.25], ["Ce", "2d", "2/3", "1/3", 0.25], ["Cl", "12i", 0.0494, 0.4029, 0.63]], "relaxed_in": "r²SCAN+rVV10", "starting_structure": "a calculated one from the Alexandria database"}, "values": {"electron_mass_mₑ": "over 50", "electron_masses_by_direction_mₑ": {"in the ab plane": "over 50", "along c": "over 50"}, "electron_density_of_states_mass_mₑ": 38, "effective_density_of_conduction_states_at_300_K_per_cm3": 5.8e+21, "conduction_bottom_at": "Γ", "distance_to_the_next_conduction_band_eV": 0.0, "hole_mass_mₑ": 27, "hole_masses_by_direction_mₑ": {"in the ab plane": 19, "along c": "over 50"}, "hole_density_of_states_mass_mₑ": 22, "effective_density_of_valence_states_at_300_K_per_cm3": 2.7e+21, "valence_top_at": "M", "distance_to_the_next_valence_band_eV": 0.0}, "ground_state": {"method": "r²SCAN+rVV10", "program": "dft", "energy_above_hull_meV_per_atom": 73, "magnetic_order": "none"}, "notes_on_the_results": {"notes": ["The conduction band comes within 0.02 eV of its bottom at M too.", "Electrons, whose edge lies at Γ: over 100000 mₑ in the ab plane and 87000 along c, with a harmonic mean of 96000. Their band comes within 0.02 eV of that edge at M, where the gap counts as direct. Their density-of-states mass, with all bands and valleys, is 37.8 mₑ. Two bands meet at the edge, to within 5 meV.", "Holes, whose edge lies at M: 19.0 mₑ in the ab plane and 150 along c, with a harmonic mean of 26.9. Their density-of-states mass, with all bands and valleys, is 22.5 mₑ. At the edge's own wavevector, the next band lies 0.03 eV lower. Among the states within 0.1 eV of the edge, that vertical distance falls to zero.", "With spin–orbit coupling the conduction bottom is at a point near k = (0.67, −0.33, 0.17), so the electrons' masses may differ from these.", "The conduction band may be cerium's 4f, which r²SCAN misplaces.", "A check of the slopes at some points suggests that the interpolation makes the electrons about 8% too light."], "on_the_method": {"known_error": "We have no test on bands as narrow as its electrons' and holes', whose masses depend strongly on the functional, and whose real carriers often hop as small polarons."}}, "run_times": {"this_property": ["r²SCAN+rVV10 single point with band energies, 4 runs (18 atoms, 18 k-points): from 8 s (bands at 16 k-points) to 1.7 min (bands at 320 k-points) on 16 vCPUs (Intel Xeon), summing to 3.7 min.", "r²SCAN+rVV10 single point with band energies (18 atoms, 18 k-points, bands at 2 k-points): 23 s on 4 vCPUs (Intel Xeon).", "BoltzTraP2, band interpolation and Boltzmann transport (18 atoms, 16 bands, 47 irreducible k-points): 5 s on 4 vCPUs (AMD EPYC).", "Together these used 61 vCPU-minutes."]}}